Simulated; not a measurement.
{"material": "amorphous La₀.₈Ti₀.₂O₁.₆ on GaN", "family": "amorphous insulators on GaN and silicon carbide", "design": {"channel": "GaN", "host": "La", "guest": "Ti", "share": 0.2, "nitrogen": 0}, "what": "one periodic stack of amorphous La₀.₈Ti₀.₂O₁.₆ and GaN(0001), with two interfaces", "formula": "Ga120La32Ti8H18N120O73", "method": "Quenched from the melt with the learned potential PET-MAD, and partly relaxed in r²SCAN with the channel's inner planes held. The barriers use this stack's line-up, HSE06 edges for the channel, and dielectric-dependent PBE0 edges for the vibrating glass. The channel is two mirrored halves, whose backs are capped with hydrogen and face each other across a gap.", "check_against_measurements": {"summary": "Barriers for holes were compared with 18 photoemission values from three groups, mostly of simple oxides on GaN. A change of insulator within one group's values was 0.63 eV off, against 1.03 eV for predicting no change, but among the metal oxides alone it was hardly better than predicting no change. Barriers for electrons failed the same check (1.6 eV off, no better than no change), and oxynitrides, the interface's own dipole and the other properties are unchecked.", "properties": {"barrier for holes": {"bar": "missed, with an error in a change of 0.63 eV, where 0.5 was allowed and predicting no change gives 1.03", "least_change_taken_as_resolved": "0.65 eV"}}, "failed": {"barrier for electrons": "an error in a change of 1.63 eV, against a bar of 0.50 and 1.60 for predicting no change"}}, "known_limit": "Against 12 measured cases on GaN and SiC, ten of this method's conduction edges were within about 0.8 eV, as often high as low. MgO's was about 3 eV too low, and that of an oxide of Al and Ti 1.5 eV too high. So a change in the barrier for electrons between insulators was no better than predicting none.", "caveats": ["By our own rule, a cell is partly crystallised if its cations' strongest Bragg peak is over half a perfect crystal's. Glassy ones have 0.15 to 0.4 of it, and some lie between.", "The hybrid's gaps of these glasses can miss those of real films by about 2 eV either way. Silica's is 9.9 eV against a measured 8.9 (Afanas'ev and Stesmans, 2000), and MgO's barriers on GaN are 2.3 eV for holes and 0.1 for electrons, against a measured 1.2 and 2.8 (Supardan and colleagues, 2019)."], "against_photoemission": "This very pair wasn't compared. In the check's La₂O₃ on GaN, the barrier for holes is 0.97 eV below one group's measured value. This design may miss by another amount.", "quench_ps": 13.8, "partly_crystallised": false, "strongest_bragg_peak_of_the_cations": 0.268, "barriers_ev": {"electrons": 1.619, "holes": 0.683}, "r2scan_gap_at_one_k_point_ev": 2.059, "largest_force_left_ev_angstrom": 0.108, "structure_from_learned_potential": {"lattice_angstrom": [[9.567, 5.524, 0.0], [-9.567, 5.524, 0.0], [0.0, 0.0, 48.84]], "sites_fractional": [["Ga", 0.9983, 0.4991, 0.5743], ["Ga", 0.1694, 0.8303, 0.5761], ["Ga", 0.0017, 0.0077, 0.5763], ["Ga", 0.1682, 0.3424, 0.5727], ["Ga", 0.3343, 0.6633, 0.5758], ["Ga", 0.3298, 0.1703, 0.5772], ["Ga", 0.4994, 0.4971, 0.5755], ["Ga", 0.6716, 0.838, 0.575], ["Ga", 0.4986, 0.9994, 0.5675], ["Ga", 0.6639, 0.3302, 0.5745], ["Ga", 0.8347, 0.6685, 0.5675], ["Ga", 0.8354, 0.1688, 0.5741], ["N", 0.1669, 0.6641, 0.5618], ["N", 0.3316, 0.0022, 0.5622], ["N", 0.1668, 0.1709, 0.5616], ["N", 0.341, 0.5048, 0.5603], ["N", 0.5028, 0.8337, 0.5615], ["N", 0.4985, 0.3306, 0.5618], ["N", 0.6668, 0.6689, 0.5618], ["N", 0.8347, 0.0026, 0.5613], ["N", 0.6676, 0.1656, 0.5607], ["N", 0.8301, 0.4988, 0.5607], ["N", 0.0036, 0.8378, 0.5626], ["N", 0.9947, 0.3338, 0.5602], ["Ga", 0.167, 0.6661, 0.5218], ["Ga", 0.3314, 0.001, 0.5211], ["Ga", 0.167, 0.1675, 0.5217], ["Ga", 0.3345, 0.5007, 0.5211], ["Ga", 0.5001, 0.8313, 0.5208], ["Ga", 0.499, 0.3326, 0.5218], ["Ga", 0.6644, 0.6664, 0.5208], ["Ga", 0.834, 0.0006, 0.5215], ["Ga", 0.6686, 0.1679, 0.5203], ["Ga", 0.8332, 0.4983, 0.5204], ["Ga", 0.0025, 0.8363, 0.5212], ["Ga", 0.9995, 0.3333, 0.5208], ["N", 0.0, 0.5, 0.5082], ["N", 0.1667, 0.8333, 0.5082], ["N", 0.0, 0.0, 0.5082], ["N", 0.1667, 0.3333, 0.5082], ["N", 0.3333, 0.6667, 0.5082], ["N", 0.3333, 0.1667, 0.5082], ["N", 0.5, 0.5, 0.5082], ["N", 0.6667, 0.8333, 0.5082], ["N", 0.5, 0.0, 0.5082], ["N", 0.6667, 0.3333, 0.5082], ["N", 0.8333, 0.6667, 0.5082], ["N", 0.8333, 0.1667, 0.5082], ["Ga", 0.0, 0.5, 0.4681], ["Ga", 0.1667, 0.8333, 0.4681], ["Ga", 0.0, 0.0, 0.4681], ["Ga", 0.1667, 0.3333, 0.4681], ["Ga", 0.3333, 0.6667, 0.4681], ["Ga", 0.3333, 0.1667, 0.4681], ["Ga", 0.5, 0.5, 0.4681], ["Ga", 0.6667, 0.8333, 0.4681], ["Ga", 0.5, 0.0, 0.4681], ["Ga", 0.6667, 0.3333, 0.4681], ["Ga", 0.8333, 0.6667, 0.4681], ["Ga", 0.8333, 0.1667, 0.4681], ["N", 0.1667, 0.6667, 0.455], ["N", 0.3333, 1.0, 0.455], ["N", 0.1667, 0.1667, 0.455], ["N", 0.3333, 0.5, 0.455], ["N", 0.5, 0.8333, 0.455], ["N", 0.5, 0.3333, 0.455], ["N", 0.6667, 0.6667, 0.455], ["N", 0.8333, 1.0, 0.455], ["N", 0.6667, 0.1667, 0.455], ["N", 0.8333, 0.5, 0.455], ["N", 0.0, 0.8333, 0.455], ["N", 1.0, 0.3333, 0.455], ["Ga", 0.1667, 0.6667, 0.4149], ["Ga", 0.3333, 1.0, 0.4149], ["Ga", 0.1667, 0.1667, 0.4149], ["Ga", 0.3333, 0.5, 0.4149], ["Ga", 0.5, 0.8333, 0.4149], ["Ga", 0.5, 0.3333, 0.4149], ["Ga", 0.6667, 0.6667, 0.4149], ["Ga", 0.8333, 1.0, 0.4149], ["Ga", 0.6667, 0.1667, 0.4149], ["Ga", 0.8333, 0.5, 0.4149], ["Ga", 0.0, 0.8333, 0.4149], ["Ga", 1.0, 0.3333, 0.4149], ["N", 0.0, 0.5, 0.4018], ["N", 0.1667, 0.8333, 0.4018], ["N", 0.0, 0.0, 0.4018], ["N", 0.1667, 0.3333, 0.4018], ["N", 0.3333, 0.6667, 0.4018], ["N", 0.3333, 0.1667, 0.4018], ["N", 0.5, 0.5, 0.4018], ["N", 0.6667, 0.8333, 0.4018], ["N", 0.5, 0.0, 0.4018], ["N", 0.6667, 0.3333, 0.4018], ["N", 0.8333, 0.6667, 0.4018], ["N", 0.8333, 0.1667, 0.4018], ["Ga", 0.0, 0.5, 0.3618], ["Ga", 0.1667, 0.8333, 0.3618], ["Ga", 0.0, 0.0, 0.3618], ["Ga", 0.1667, 0.3333, 0.3618], ["Ga", 0.3333, 0.6667, 0.3618], ["Ga", 0.3333, 0.1667, 0.3618], ["Ga", 0.5, 0.5, 0.3618], ["Ga", 0.6667, 0.8333, 0.3618], ["Ga", 0.5, 0.0, 0.3618], ["Ga", 0.6667, 0.3333, 0.3618], ["Ga", 0.8333, 0.6667, 0.3618], ["Ga", 0.8333, 0.1667, 0.3618], ["N", 0.1667, 0.6667, 0.3487], ["N", 0.3333, 1.0, 0.3487], ["N", 0.1667, 0.1667, 0.3487], ["N", 0.3333, 0.5, 0.3487], ["N", 0.5, 0.8333, 0.3487], ["N", 0.5, 0.3333, 0.3487], ["N", 0.6667, 0.6667, 0.3487], ["N", 0.8333, 1.0, 0.3487], ["N", 0.6667, 0.1667, 0.3487], ["N", 0.8333, 0.5, 0.3487], ["N", 0.0, 0.8333, 0.3487], ["N", 1.0, 0.3333, 0.3487], ["H", 0.3333, 1.0, 0.3278], ["H", 0.1667, 0.1667, 0.3278], ["H", 0.3333, 0.5, 0.3278], ["H", 0.5, 0.8333, 0.3278], ["H", 0.6667, 0.6667, 0.3278], ["H", 0.6667, 0.1667, 0.3278], ["H", 0.8333, 0.5, 0.3278], ["H", 0.0, 0.8333, 0.3278], ["H", 1.0, 0.3333, 0.3278], ["Ga", 0.9903, 0.4876, 0.0023], ["Ga", 0.1697, 0.8368, 0.9982], ["Ga", 0.9989, 0.9961, 0.9982], ["Ga", 0.1612, 0.3271, 0.0007], ["Ga", 0.3213, 0.6583, 0.0011], ["Ga", 0.3338, 0.1662, 0.999], ["Ga", 0.4995, 0.4974, 0.0004], ["Ga", 0.6564, 0.8261, 0.9986], ["Ga", 0.5019, 0.0069, 0.0028], ["Ga", 0.666, 0.3308, 0.0003], ["Ga", 0.8398, 0.668, 0.9995], ["Ga", 0.83, 0.1595, 0.0005], ["N", 0.1564, 0.6628, 0.0128], ["N", 0.3316, 0.001, 0.0135], ["N", 0.1658, 0.1627, 0.0119], ["N", 0.3295, 0.4951, 0.013], ["N", 0.4918, 0.8304, 0.0125], ["N", 0.4983, 0.33, 0.0131], ["N", 0.6681, 0.6659, 0.0121], ["N", 0.8288, 0.9912, 0.0121], ["N", 0.671, 0.1689, 0.0143], ["N", 0.8286, 0.4972, 0.0137], ["N", 0.0037, 0.8349, 0.0126], ["N", 0.9969, 0.3251, 0.0145], ["Ga", 0.1652, 0.667, 0.0531], ["Ga", 0.3322, 0.0, 0.0534], ["Ga", 0.1666, 0.1656, 0.0527], ["Ga", 0.3329, 0.4992, 0.0533], ["Ga", 0.4995, 0.8328, 0.0531], ["Ga", 0.4996, 0.3325, 0.0531], ["Ga", 0.6675, 0.667, 0.0526], ["Ga", 0.8331, 0.9984, 0.0526], ["Ga", 0.6681, 0.1678, 0.0539], ["Ga", 0.8323, 0.4999, 0.0535], ["Ga", 0.0009, 0.8338, 0.0527], ["Ga", 0.9997, 0.332, 0.0539], ["N", 0.0, 0.5, 0.0663], ["N", 0.1667, 0.8333, 0.0663], ["N", 0.0, 0.0, 0.0663], ["N", 0.1667, 0.3333, 0.0663], ["N", 0.3333, 0.6667, 0.0663], ["N", 0.3333, 0.1667, 0.0663], ["N", 0.5, 0.5, 0.0663], ["N", 0.6667, 0.8333, 0.0663], ["N", 0.5, 0.0, 0.0663], ["N", 0.6667, 0.3333, 0.0663], ["N", 0.8333, 0.6667, 0.0663], ["N", 0.8333, 0.1667, 0.0663], ["Ga", 0.0, 0.5, 0.1064], ["Ga", 0.1667, 0.8333, 0.1064], ["Ga", 0.0, 0.0, 0.1064], ["Ga", 0.1667, 0.3333, 0.1064], ["Ga", 0.3333, 0.6667, 0.1064], ["Ga", 0.3333, 0.1667, 0.1064], ["Ga", 0.5, 0.5, 0.1064], ["Ga", 0.6667, 0.8333, 0.1064], ["Ga", 0.5, 0.0, 0.1064], ["Ga", 0.6667, 0.3333, 0.1064], ["Ga", 0.8333, 0.6667, 0.1064], ["Ga", 0.8333, 0.1667, 0.1064], ["N", 0.1667, 0.6667, 0.1195], ["N", 0.3333, 1.0, 0.1195], ["N", 0.1667, 0.1667, 0.1195], ["N", 0.3333, 0.5, 0.1195], ["N", 0.5, 0.8333, 0.1195], ["N", 0.5, 0.3333, 0.1195], ["N", 0.6667, 0.6667, 0.1195], ["N", 0.8333, 1.0, 0.1195], ["N", 0.6667, 0.1667, 0.1195], ["N", 0.8333, 0.5, 0.1195], ["N", 0.0, 0.8333, 0.1195], ["N", 1.0, 0.3333, 0.1195], ["Ga", 0.1667, 0.6667, 0.1595], ["Ga", 0.3333, 1.0, 0.1595], ["Ga", 0.1667, 0.1667, 0.1595], ["Ga", 0.3333, 0.5, 0.1595], ["Ga", 0.5, 0.8333, 0.1595], ["Ga", 0.5, 0.3333, 0.1595], ["Ga", 0.6667, 0.6667, 0.1595], ["Ga", 0.8333, 1.0, 0.1595], ["Ga", 0.6667, 0.1667, 0.1595], ["Ga", 0.8333, 0.5, 0.1595], ["Ga", 0.0, 0.8333, 0.1595], ["Ga", 1.0, 0.3333, 0.1595], ["N", 0.0, 0.5, 0.1726], ["N", 0.1667, 0.8333, 0.1726], ["N", 0.0, 0.0, 0.1726], ["N", 0.1667, 0.3333, 0.1726], ["N", 0.3333, 0.6667, 0.1726], ["N", 0.3333, 0.1667, 0.1726], ["N", 0.5, 0.5, 0.1726], ["N", 0.6667, 0.8333, 0.1726], ["N", 0.5, 0.0, 0.1726], ["N", 0.6667, 0.3333, 0.1726], ["N", 0.8333, 0.6667, 0.1726], ["N", 0.8333, 0.1667, 0.1726], ["Ga", 0.0, 0.5, 0.2127], ["Ga", 0.1667, 0.8333, 0.2127], ["Ga", 0.0, 0.0, 0.2127], ["Ga", 0.1667, 0.3333, 0.2127], ["Ga", 0.3333, 0.6667, 0.2127], ["Ga", 0.3333, 0.1667, 0.2127], ["Ga", 0.5, 0.5, 0.2127], ["Ga", 0.6667, 0.8333, 0.2127], ["Ga", 0.5, 0.0, 0.2127], ["Ga", 0.6667, 0.3333, 0.2127], ["Ga", 0.8333, 0.6667, 0.2127], ["Ga", 0.8333, 0.1667, 0.2127], ["N", 0.1667, 0.6667, 0.2258], ["N", 0.3333, 1.0, 0.2258], ["N", 0.1667, 0.1667, 0.2258], ["N", 0.3333, 0.5, 0.2258], ["N", 0.5, 0.8333, 0.2258], ["N", 0.5, 0.3333, 0.2258], ["N", 0.6667, 0.6667, 0.2258], ["N", 0.8333, 1.0, 0.2258], ["N", 0.6667, 0.1667, 0.2258], ["N", 0.8333, 0.5, 0.2258], ["N", 0.0, 0.8333, 0.2258], ["N", 1.0, 0.3333, 0.2258], ["H", 0.3333, 1.0, 0.2467], ["H", 0.1667, 0.1667, 0.2467], ["H", 0.3333, 0.5, 0.2467], ["H", 0.5, 0.8333, 0.2467], ["H", 0.6667, 0.6667, 0.2467], ["H", 0.6667, 0.1667, 0.2467], ["H", 0.8333, 0.5, 0.2467], ["H", 0.0, 0.8333, 0.2467], ["H", 1.0, 0.3333, 0.2467], ["O", 0.6677, 0.3007, 0.611], ["O", 0.2954, 0.4927, 0.6613], ["O", 0.6421, 0.8912, 0.7414], ["O", 0.1661, 0.4028, 0.6067], ["O", 0.2024, 0.8574, 0.9601], ["O", 0.0036, 0.9909, 0.9599], ["La", 0.1472, 0.9658, 0.6431], ["La", 0.6851, 0.5261, 0.9359], ["O", 0.221, 0.1657, 0.6797], ["La", 0.5121, 0.662, 0.642], ["O", 0.3841, 0.7765, 0.6687], ["O", 0.1317, 0.3104, 0.9619], ["La", 0.1666, 0.0058, 0.9262], ["O", 0.7934, 0.8209, 0.8467], ["O", 0.9496, 0.4302, 0.9653], ["O", 0.0429, 0.7439, 0.6647], ["O", 0.653, 0.9977, 0.6561], ["La", 0.0554, 0.6375, 0.9391], ["O", 0.8347, 0.1455, 0.9624], ["La", 0.4033, 0.3158, 0.8703], ["Ti", 0.8459, 0.3486, 0.6331], ["O", 0.5969, 0.3858, 0.7989], ["O", 0.8672, 0.5327, 0.9069], ["La", 0.3144, 0.0816, 0.7146], ["Ti", 0.1115, 0.6995, 0.8133], ["La", 0.8183, 0.9544, 0.9348], ["O", 0.6233, 0.8211, 0.9609], ["Ti", 0.6337, 0.7387, 0.7566], ["O", 0.698, 0.8525, 0.6131], ["O", 0.1799, 0.1314, 0.7901], ["La", 0.316, 0.5677, 0.8153], ["O", 0.4953, 0.4928, 0.963], ["O", 0.8765, 0.2792, 0.8551], ["O", 0.8836, 0.2196, 0.7258], ["O", 0.3475, 0.169, 0.9592], ["O", 0.2093, 0.6733, 0.7862], ["O", 0.5713, 0.586, 0.7349], ["O", 0.1662, 0.3281, 0.7237], ["O", 0.9371, 0.6392, 0.7998], ["Ti", 0.503, 0.1827, 0.943], ["La", 0.5205, 0.3241, 0.6427], ["La", 0.0004, 0.1168, 0.7076], ["O", 0.2701, 0.3696, 0.8941], ["O", 0.9103, 0.2023, 0.9101], ["O", 0.7549, 0.3903, 0.6599], ["Ti", 0.0887, 0.2183, 0.8056], ["O", 0.9065, 0.0894, 0.812], ["La", 0.4302, 0.8478, 0.9426], ["O", 0.4746, 0.9855, 0.7123], ["O", 0.099, 0.4622, 0.9214], ["O", 0.5183, 0.0516, 0.9657], ["O", 0.3146, 0.1722, 0.6146], ["O", 0.3867, 0.6963, 0.9054], ["La", 0.1361, 0.2756, 0.6423], ["La", 0.8341, 0.5965, 0.6837], ["O", 0.1612, 0.2893, 0.8395], ["La", 0.4136, 0.1449, 0.7909], ["La", 0.8055, 0.3825, 0.8202], ["O", 0.2707, 0.9557, 0.7582], ["La", 0.6978, 0.2015, 0.8877], ["O", 0.7875, 0.742, 0.7711], ["O", 0.3634, 0.6927, 0.6122], ["O", 0.2657, 0.6179, 0.7286], ["O", 0.9201, 0.0402, 0.6615], ["O", 0.967, 0.9499, 0.8995], ["O", 0.6493, 0.3233, 0.9618], ["La", 0.6312, 0.9869, 0.8227], ["O", 0.8777, 0.5285, 0.7244], ["Ti", 0.9795, 0.3049, 0.9452], ["O", 0.437, 0.7979, 0.8391], ["Ti", 0.7999, 0.0142, 0.6342], ["O", 0.996, 0.0259, 0.6133], ["O", 0.0654, 0.9753, 0.7295], ["O", 0.7008, 0.6927, 0.9037], ["Ti", 0.4855, 0.9569, 0.6747], ["O", 0.5175, 0.4959, 0.6125], ["La", 0.0454, 0.9001, 0.7724], ["O", 0.126, 0.3754, 0.7872], ["O", 0.6952, 0.9908, 0.8734], ["O", 0.4771, 0.5444, 0.843], ["O", 0.5642, 0.1369, 0.8438], ["O", 0.761, 0.5207, 0.8481], ["La", 0.3785, 0.8157, 0.7531], ["O", 0.5935, 0.534, 0.6706], ["La", 0.6753, 0.1341, 0.7431], ["La", 0.5594, 0.7369, 0.8756], ["O", 0.8377, 0.1752, 0.6135], ["O", 0.1137, 0.5826, 0.8399], ["O", 0.5377, 0.0277, 0.7839], ["O", 0.176, 0.8236, 0.6129], ["O", 0.537, 0.3025, 0.911], ["La", 0.3598, 0.4988, 0.7065], ["O", 0.8085, 0.3383, 0.7722], ["O", 0.5136, 0.6992, 0.7858], ["O", 0.1376, 0.8076, 0.8997], ["O", 0.2838, 0.639, 0.9638], ["O", 0.9575, 0.5002, 0.6115], ["La", 0.171, 0.6312, 0.6417], ["O", 0.9904, 0.3715, 0.6545], ["O", 0.8755, 0.6667, 0.9625], ["O", 0.2677, 0.0884, 0.8755], ["O", 0.1941, 0.8817, 0.8225], ["La", 0.8981, 0.7107, 0.8792], ["La", 0.3222, 0.9207, 0.8681], ["La", 0.9281, 0.0565, 0.863], ["O", 0.4728, 0.0415, 0.9125], ["La", 0.0938, 0.4163, 0.8769], ["O", 0.507, 0.2365, 0.7443], ["La", 0.6999, 0.4682, 0.7546], ["La", 0.0407, 0.435, 0.7456], ["O", 0.3974, 0.0519, 0.6645], ["La", 0.3254, 0.4885, 0.9362], ["La", 0.6882, 0.6272, 0.8177]]}, "structure_after_r2scan": {"lattice_angstrom": [[9.567, 5.524, 0.0], [-9.567, 5.524, 0.0], [0.0, 0.0, 48.84]], "sites_fractional": [["Ga", 0.9992, 0.4999, 0.5749], ["Ga", 0.1702, 0.8318, 0.5763], ["Ga", 0.0019, 0.0084, 0.5764], ["Ga", 0.1684, 0.3443, 0.573], ["Ga", 0.3351, 0.6641, 0.5762], ["Ga", 0.3306, 0.172, 0.5774], ["Ga", 0.4998, 0.4987, 0.576], ["Ga", 0.6733, 0.8384, 0.5753], ["Ga", 0.4995, 0.0, 0.5685], ["Ga", 0.6646, 0.331, 0.5748], ["Ga", 0.835, 0.6685, 0.5683], ["Ga", 0.8358, 0.1694, 0.5747], ["N", 0.1676, 0.6652, 0.562], ["N", 0.3329, 0.0037, 0.5622], ["N", 0.1672, 0.1726, 0.5618], ["N", 0.3415, 0.5057, 0.5603], ["N", 0.5043, 0.8348, 0.5616], ["N", 0.4995, 0.3323, 0.5619], ["N", 0.6675, 0.6693, 0.5617], ["N", 0.8354, 0.0039, 0.5613], ["N", 0.6683, 0.1662, 0.5609], ["N", 0.8311, 0.4995, 0.5608], ["N", 0.0037, 0.8383, 0.5626], ["N", 0.9946, 0.3346, 0.5603], ["Ga", 0.167, 0.666, 0.5221], ["Ga", 0.3318, 0.0012, 0.5215], ["Ga", 0.167, 0.1678, 0.522], ["Ga", 0.3347, 0.501, 0.5213], ["Ga", 0.5003, 0.8317, 0.5212], ["Ga", 0.4991, 0.333, 0.5221], ["Ga", 0.6646, 0.6664, 0.5212], ["Ga", 0.834, 0.0009, 0.5217], ["Ga", 0.6686, 0.1678, 0.5208], ["Ga", 0.8332, 0.4985, 0.5208], ["Ga", 0.0023, 0.8362, 0.5215], ["Ga", 0.9993, 0.3334, 0.5211], ["N", 0.0, 0.5, 0.5082], ["N", 0.1667, 0.8333, 0.5082], ["N", 0.0, 0.0, 0.5082], ["N", 0.1667, 0.3333, 0.5082], ["N", 0.3333, 0.6667, 0.5082], ["N", 0.3333, 0.1667, 0.5082], ["N", 0.5, 0.5, 0.5082], ["N", 0.6667, 0.8333, 0.5082], ["N", 0.5, 0.0, 0.5082], ["N", 0.6667, 0.3333, 0.5082], ["N", 0.8333, 0.6667, 0.5082], ["N", 0.8333, 0.1667, 0.5082], ["Ga", 0.0, 0.5, 0.4681], ["Ga", 0.1667, 0.8333, 0.4681], ["Ga", 0.0, 0.0, 0.4681], ["Ga", 0.1667, 0.3333, 0.4681], ["Ga", 0.3333, 0.6667, 0.4681], ["Ga", 0.3333, 0.1667, 0.4681], ["Ga", 0.5, 0.5, 0.4681], ["Ga", 0.6667, 0.8333, 0.4681], ["Ga", 0.5, 0.0, 0.4681], ["Ga", 0.6667, 0.3333, 0.4681], ["Ga", 0.8333, 0.6667, 0.4681], ["Ga", 0.8333, 0.1667, 0.4681], ["N", 0.1667, 0.6667, 0.455], ["N", 0.3333, 1.0, 0.455], ["N", 0.1667, 0.1667, 0.455], ["N", 0.3333, 0.5, 0.455], ["N", 0.5, 0.8333, 0.455], ["N", 0.5, 0.3333, 0.455], ["N", 0.6667, 0.6667, 0.455], ["N", 0.8333, 1.0, 0.455], ["N", 0.6667, 0.1667, 0.455], ["N", 0.8333, 0.5, 0.455], ["N", 0.0, 0.8333, 0.455], ["N", 1.0, 0.3333, 0.455], ["Ga", 0.1667, 0.6667, 0.4149], ["Ga", 0.3333, 1.0, 0.4149], ["Ga", 0.1667, 0.1667, 0.4149], ["Ga", 0.3333, 0.5, 0.4149], ["Ga", 0.5, 0.8333, 0.4149], ["Ga", 0.5, 0.3333, 0.4149], ["Ga", 0.6667, 0.6667, 0.4149], ["Ga", 0.8333, 1.0, 0.4149], ["Ga", 0.6667, 0.1667, 0.4149], ["Ga", 0.8333, 0.5, 0.4149], ["Ga", 0.0, 0.8333, 0.4149], ["Ga", 1.0, 0.3333, 0.4149], ["N", 0.0, 0.5, 0.4018], ["N", 0.1667, 0.8333, 0.4018], ["N", 0.0, 0.0, 0.4018], ["N", 0.1667, 0.3333, 0.4018], ["N", 0.3333, 0.6667, 0.4018], ["N", 0.3333, 0.1667, 0.4018], ["N", 0.5, 0.5, 0.4018], ["N", 0.6667, 0.8333, 0.4018], ["N", 0.5, 0.0, 0.4018], ["N", 0.6667, 0.3333, 0.4018], ["N", 0.8333, 0.6667, 0.4018], ["N", 0.8333, 0.1667, 0.4018], ["Ga", 0.0, 0.5, 0.3618], ["Ga", 0.1667, 0.8333, 0.3618], ["Ga", 0.0, 0.0, 0.3618], ["Ga", 0.1667, 0.3333, 0.3618], ["Ga", 0.3333, 0.6667, 0.3618], ["Ga", 0.3333, 0.1667, 0.3618], ["Ga", 0.5, 0.5, 0.3618], ["Ga", 0.6667, 0.8333, 0.3618], ["Ga", 0.5, 0.0, 0.3618], ["Ga", 0.6667, 0.3333, 0.3618], ["Ga", 0.8333, 0.6667, 0.3618], ["Ga", 0.8333, 0.1667, 0.3618], ["N", 0.1667, 0.6667, 0.3487], ["N", 0.3333, 1.0, 0.3487], ["N", 0.1667, 0.1667, 0.3487], ["N", 0.3333, 0.5, 0.3487], ["N", 0.5, 0.8333, 0.3487], ["N", 0.5, 0.3333, 0.3487], ["N", 0.6667, 0.6667, 0.3487], ["N", 0.8333, 1.0, 0.3487], ["N", 0.6667, 0.1667, 0.3487], ["N", 0.8333, 0.5, 0.3487], ["N", 0.0, 0.8333, 0.3487], ["N", 1.0, 0.3333, 0.3487], ["H", 0.3333, 1.0, 0.3278], ["H", 0.1667, 0.1667, 0.3278], ["H", 0.3333, 0.5, 0.3278], ["H", 0.5, 0.8333, 0.3278], ["H", 0.6667, 0.6667, 0.3278], ["H", 0.6667, 0.1667, 0.3278], ["H", 0.8333, 0.5, 0.3278], ["H", 0.0, 0.8333, 0.3278], ["H", 1.0, 0.3333, 0.3278], ["Ga", 0.9923, 0.4891, 0.0017], ["Ga", 0.1716, 0.8382, 0.9979], ["Ga", 0.0008, 0.9971, 0.9979], ["Ga", 0.163, 0.3279, 0.0005], ["Ga", 0.3246, 0.6615, 0.0007], ["Ga", 0.3362, 0.1678, 0.9985], ["Ga", 0.5025, 0.4994, 0.0006], ["Ga", 0.6597, 0.829, 0.9987], ["Ga", 0.5032, 0.0088, 0.0029], ["Ga", 0.6682, 0.3325, 0.0004], ["Ga", 0.843, 0.669, 0.9995], ["Ga", 0.8323, 0.1612, 0.0008], ["N", 0.1588, 0.6639, 0.0126], ["N", 0.3328, 0.0027, 0.0136], ["N", 0.168, 0.1641, 0.012], ["N", 0.3314, 0.497, 0.0128], ["N", 0.4942, 0.8325, 0.0127], ["N", 0.5001, 0.3312, 0.0132], ["N", 0.6711, 0.668, 0.0122], ["N", 0.8315, 0.9931, 0.0124], ["N", 0.673, 0.1705, 0.0145], ["N", 0.8313, 0.4979, 0.0139], ["N", 0.0061, 0.8364, 0.0128], ["N", 0.9994, 0.3271, 0.0144], ["Ga", 0.1653, 0.6671, 0.0528], ["Ga", 0.3321, 0.0003, 0.0532], ["Ga", 0.1669, 0.1657, 0.0524], ["Ga", 0.3329, 0.4993, 0.053], ["Ga", 0.4996, 0.8331, 0.053], ["Ga", 0.4997, 0.3325, 0.053], ["Ga", 0.6681, 0.6674, 0.0525], ["Ga", 0.8334, 0.9986, 0.0525], ["Ga", 0.6684, 0.1681, 0.0538], ["Ga", 0.8327, 0.4999, 0.0533], ["Ga", 0.0012, 0.8341, 0.0525], ["Ga", 1.0, 0.3324, 0.0537], ["N", 0.0, 0.5, 0.0663], ["N", 0.1667, 0.8333, 0.0663], ["N", 0.0, 0.0, 0.0663], ["N", 0.1667, 0.3333, 0.0663], ["N", 0.3333, 0.6667, 0.0663], ["N", 0.3333, 0.1667, 0.0663], ["N", 0.5, 0.5, 0.0663], ["N", 0.6667, 0.8333, 0.0663], ["N", 0.5, 0.0, 0.0663], ["N", 0.6667, 0.3333, 0.0663], ["N", 0.8333, 0.6667, 0.0663], ["N", 0.8333, 0.1667, 0.0663], ["Ga", 0.0, 0.5, 0.1064], ["Ga", 0.1667, 0.8333, 0.1064], ["Ga", 0.0, 0.0, 0.1064], ["Ga", 0.1667, 0.3333, 0.1064], ["Ga", 0.3333, 0.6667, 0.1064], ["Ga", 0.3333, 0.1667, 0.1064], ["Ga", 0.5, 0.5, 0.1064], ["Ga", 0.6667, 0.8333, 0.1064], ["Ga", 0.5, 0.0, 0.1064], ["Ga", 0.6667, 0.3333, 0.1064], ["Ga", 0.8333, 0.6667, 0.1064], ["Ga", 0.8333, 0.1667, 0.1064], ["N", 0.1667, 0.6667, 0.1195], ["N", 0.3333, 1.0, 0.1195], ["N", 0.1667, 0.1667, 0.1195], ["N", 0.3333, 0.5, 0.1195], ["N", 0.5, 0.8333, 0.1195], ["N", 0.5, 0.3333, 0.1195], ["N", 0.6667, 0.6667, 0.1195], ["N", 0.8333, 1.0, 0.1195], ["N", 0.6667, 0.1667, 0.1195], ["N", 0.8333, 0.5, 0.1195], ["N", 0.0, 0.8333, 0.1195], ["N", 1.0, 0.3333, 0.1195], ["Ga", 0.1667, 0.6667, 0.1595], ["Ga", 0.3333, 1.0, 0.1595], ["Ga", 0.1667, 0.1667, 0.1595], ["Ga", 0.3333, 0.5, 0.1595], ["Ga", 0.5, 0.8333, 0.1595], ["Ga", 0.5, 0.3333, 0.1595], ["Ga", 0.6667, 0.6667, 0.1595], ["Ga", 0.8333, 1.0, 0.1595], ["Ga", 0.6667, 0.1667, 0.1595], ["Ga", 0.8333, 0.5, 0.1595], ["Ga", 0.0, 0.8333, 0.1595], ["Ga", 1.0, 0.3333, 0.1595], ["N", 0.0, 0.5, 0.1726], ["N", 0.1667, 0.8333, 0.1726], ["N", 0.0, 0.0, 0.1726], ["N", 0.1667, 0.3333, 0.1726], ["N", 0.3333, 0.6667, 0.1726], ["N", 0.3333, 0.1667, 0.1726], ["N", 0.5, 0.5, 0.1726], ["N", 0.6667, 0.8333, 0.1726], ["N", 0.5, 0.0, 0.1726], ["N", 0.6667, 0.3333, 0.1726], ["N", 0.8333, 0.6667, 0.1726], ["N", 0.8333, 0.1667, 0.1726], ["Ga", 0.0, 0.5, 0.2127], ["Ga", 0.1667, 0.8333, 0.2127], ["Ga", 0.0, 0.0, 0.2127], ["Ga", 0.1667, 0.3333, 0.2127], ["Ga", 0.3333, 0.6667, 0.2127], ["Ga", 0.3333, 0.1667, 0.2127], ["Ga", 0.5, 0.5, 0.2127], ["Ga", 0.6667, 0.8333, 0.2127], ["Ga", 0.5, 0.0, 0.2127], ["Ga", 0.6667, 0.3333, 0.2127], ["Ga", 0.8333, 0.6667, 0.2127], ["Ga", 0.8333, 0.1667, 0.2127], ["N", 0.1667, 0.6667, 0.2258], ["N", 0.3333, 1.0, 0.2258], ["N", 0.1667, 0.1667, 0.2258], ["N", 0.3333, 0.5, 0.2258], ["N", 0.5, 0.8333, 0.2258], ["N", 0.5, 0.3333, 0.2258], ["N", 0.6667, 0.6667, 0.2258], ["N", 0.8333, 1.0, 0.2258], ["N", 0.6667, 0.1667, 0.2258], ["N", 0.8333, 0.5, 0.2258], ["N", 0.0, 0.8333, 0.2258], ["N", 1.0, 0.3333, 0.2258], ["H", 0.3333, 1.0, 0.2467], ["H", 0.1667, 0.1667, 0.2467], ["H", 0.3333, 0.5, 0.2467], ["H", 0.5, 0.8333, 0.2467], ["H", 0.6667, 0.6667, 0.2467], ["H", 0.6667, 0.1667, 0.2467], ["H", 0.8333, 0.5, 0.2467], ["H", 0.0, 0.8333, 0.2467], ["H", 1.0, 0.3333, 0.2467], ["O", 0.6683, 0.3025, 0.6112], ["O", 0.3019, 0.5021, 0.6621], ["O", 0.6724, 0.9115, 0.7394], ["O", 0.1662, 0.4109, 0.6064], ["O", 0.2084, 0.8585, 0.9603], ["O", 0.0061, 0.9915, 0.9601], ["La", 0.1568, 0.9716, 0.6437], ["La", 0.6924, 0.5349, 0.9354], ["O", 0.2498, 0.1936, 0.6786], ["La", 0.5176, 0.6741, 0.6425], ["O", 0.3859, 0.7869, 0.6682], ["O", 0.1389, 0.3127, 0.9617], ["La", 0.1762, 0.0106, 0.9258], ["O", 0.7875, 0.8241, 0.8479], ["O", 0.961, 0.4353, 0.9648], ["O", 0.0475, 0.7476, 0.6643], ["O", 0.6612, 0.9895, 0.6555], ["La", 0.0644, 0.6407, 0.9376], ["O", 0.8421, 0.1502, 0.9632], ["La", 0.4178, 0.3221, 0.8685], ["Ti", 0.8475, 0.3509, 0.6333], ["O", 0.6226, 0.3995, 0.7988], ["O", 0.8747, 0.5477, 0.9075], ["La", 0.3429, 0.1039, 0.7151], ["Ti", 0.1247, 0.7035, 0.8123], ["La", 0.8228, 0.9564, 0.9339], ["O", 0.6294, 0.8283, 0.9613], ["Ti", 0.6643, 0.7604, 0.7549], ["O", 0.7068, 0.8515, 0.6129], ["O", 0.2084, 0.1405, 0.7938], ["La", 0.3423, 0.5844, 0.8114], ["O", 0.5013, 0.4983, 0.9634], ["O", 0.8953, 0.2849, 0.856], ["O", 0.9154, 0.2388, 0.7258], ["O", 0.3536, 0.1758, 0.9592], ["O", 0.2281, 0.6877, 0.7846], ["O", 0.605, 0.6044, 0.7341], ["O", 0.1973, 0.3308, 0.7272], ["O", 0.9509, 0.6452, 0.7985], ["Ti", 0.5124, 0.1927, 0.9428], ["La", 0.5201, 0.3288, 0.6432], ["La", 0.0265, 0.1321, 0.7076], ["O", 0.3418, 0.4508, 0.8908], ["O", 0.9095, 0.1987, 0.9112], ["O", 0.7557, 0.3907, 0.6601], ["Ti", 0.1112, 0.2221, 0.8084], ["O", 0.9288, 0.0932, 0.8123], ["La", 0.4424, 0.8594, 0.9419], ["O", 0.495, 0.0003, 0.7108], ["O", 0.1084, 0.4601, 0.9202], ["O", 0.5198, 0.0577, 0.9665], ["O", 0.3148, 0.1776, 0.6146], ["O", 0.3805, 0.7472, 0.8994], ["La", 0.149, 0.2874, 0.6423], ["La", 0.8396, 0.6, 0.6839], ["O", 0.1681, 0.2773, 0.8441], ["La", 0.4481, 0.1645, 0.7907], ["La", 0.8223, 0.3889, 0.8204], ["O", 0.299, 0.9742, 0.758], ["La", 0.7047, 0.2074, 0.8867], ["O", 0.8168, 0.7678, 0.7709], ["O", 0.3675, 0.6993, 0.6123], ["O", 0.2982, 0.6225, 0.7301], ["O", 0.9359, 0.0511, 0.6617], ["O", 0.9801, 0.9636, 0.8992], ["O", 0.6578, 0.3317, 0.9623], ["La", 0.6441, 0.9885, 0.8216], ["O", 0.8999, 0.5397, 0.7237], ["Ti", 0.9837, 0.3049, 0.9446], ["O", 0.449, 0.8009, 0.8378], ["Ti", 0.8155, 0.0166, 0.6338], ["O", 0.9965, 0.0269, 0.6134], ["O", 0.0956, 0.994, 0.7292], ["O", 0.7081, 0.7143, 0.9061], ["Ti", 0.4974, 0.9664, 0.6732], ["O", 0.5158, 0.5012, 0.613], ["La", 0.0745, 0.9184, 0.7722], ["O", 0.1479, 0.3803, 0.7902], ["O", 0.6893, 0.9933, 0.8746], ["O", 0.4928, 0.549, 0.8391], ["O", 0.5893, 0.157, 0.8407], ["O", 0.7831, 0.5364, 0.848], ["La", 0.4033, 0.831, 0.7511], ["O", 0.5958, 0.5392, 0.6708], ["La", 0.7032, 0.1521, 0.7419], ["La", 0.5516, 0.7262, 0.8752], ["O", 0.84, 0.1758, 0.6138], ["O", 0.1251, 0.5814, 0.8378], ["O", 0.5642, 0.0386, 0.7825], ["O", 0.1794, 0.8303, 0.6129], ["O", 0.5495, 0.3156, 0.9111], ["La", 0.3848, 0.4983, 0.7067], ["O", 0.8351, 0.3488, 0.7725], ["O", 0.5436, 0.7255, 0.784], ["O", 0.1396, 0.8125, 0.8996], ["O", 0.2943, 0.6461, 0.9633], ["O", 0.9581, 0.5052, 0.6117], ["La", 0.1725, 0.6338, 0.6421], ["O", 0.9938, 0.3767, 0.6542], ["O", 0.8823, 0.6644, 0.9631], ["O", 0.2925, 0.101, 0.8801], ["O", 0.1998, 0.8772, 0.8258], ["La", 0.9062, 0.7249, 0.8792], ["La", 0.3331, 0.9111, 0.8701], ["La", 0.9256, 0.0638, 0.8636], ["O", 0.4884, 0.0558, 0.9139], ["La", 0.1175, 0.4335, 0.8744], ["O", 0.538, 0.2556, 0.7439], ["La", 0.7352, 0.4891, 0.7555], ["La", 0.072, 0.4458, 0.7471], ["O", 0.4111, 0.0642, 0.6633], ["La", 0.3308, 0.4913, 0.9373], ["La", 0.7112, 0.6419, 0.8166]]}, "definitions": "The barrier for holes is the channel's valence edge less the insulator's, and that for electrons is the insulator's conduction edge less the channel's. By our own rule, the glass's valence edge passes over one filled level for every 20 anions, which in oxides usually puts it 0.2 to 0.7 eV under the highest, and with nitrogen can put it further. Its conduction edge passes over up to as many empty levels that are spread over fewer than ten atoms.", "run_times": ["r²SCAN and HSE06 on the channel's crystal (4 atoms): 11 s on 16 vCPUs (Intel Xeon).", "melt, quench and vibrations of the glass with PET-MAD, 6 runs (91 atoms): 893 to 1,368 s each on 4 vCPUs (AMD EPYC, Intel Xeon).", "r²SCAN relaxation of the glass in the DFT code, 6 runs (91 atoms): 183 to 804 s each on 16 vCPUs (AMD EPYC, Intel Xeon).", "levels of the glass in the DFT code, once with HSE06 and twice with dielectric-dependent PBE0, 6 runs (91 atoms): 216 to 385 s each on 16 vCPUs (AMD EPYC).", "melt and quench of the insulator on the channel with PET-MAD, 10 runs (281 atoms): 567 to 2,138 s each on 16 vCPUs (AMD EPYC, Intel Xeon).", "r²SCAN relaxation of the stack in the DFT code, 10 runs (371 atoms): 647 to 1,999 s each on 16 vCPUs (AMD EPYC, Intel Xeon)."]}